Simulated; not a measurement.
{"formula": "Ti2NbIr", "space_group": "P4_2/mmc", "property": "optical response and colour of a metal", "method": {"name": "r²SCAN", "program": "dft", "known_error": "In our tests on 21 metals, its reflectance near 633 nm missed the measured one by 4 percentage points in the median, but by 19 to 28 in copper, TiN and AuAl₂, and in an earlier test by 38 in VN."}, "notes": ["The spectrum is that of independent particles, without local fields or spin–orbit coupling. The free electrons' damping isn't calculated, but taken as 0.1 eV. The transitions between bands are smeared by 0.1 eV, and their lifetimes, which would smooth peaks and dips, are left out.", "A reflectance is a flat surface's at normal incidence, and the colour is that of its mirror reflection in daylight. They and ε are means over polarisations. The film is free-standing and has that mean ε, and the sunlight is AM1.5G. The sphere is far smaller than the wavelength, and a value for a range is a mean over photon energy.", "These are the figures of the magnetic order that is given, and can change much with that order. The plasma energy and colour can be far off if the moments are false.", "The lowest plasmon is taken as the first energy at which ε₁ rises through zero with an ε₂ under 2, or under 5 if that zero is sharp. The strongest peak of energy loss can lie far higher. Over 8 eV ε₁ often grazes zero, so the plasmon can be many eV wide, and another zero could have counted. Its energy hasn't been tested against measurement."], "caution": "The crystal's structure or ground state is in some doubt; see the notes after the results.", "values": {"unscreened_plasma_energy_of_free_electrons_eV": 4.05, "least_unscreened_plasma_energy_over_polarisations_eV": 3.65, "polarisation_of_plasmon_and_onset": "across c", "lowest_plasmon_eV": 13.48, "interband_onset_eV": null, "reflectance_percent": {"450 nm": 58, "550 nm": 64, "633 nm": 65, "650 nm": 64}, "permittivity_at_633_nm": {"ε1": -5.4, "ε2": 35}, "interband_ε2": {"0.5 eV": 77, "0.75 eV": 56, "1 eV": 44, "1.25 eV": 44, "1.5 eV": 43, "2 eV": 34, "3 eV": 14, "5 eV": 11}, "plasmonic_quality_−ε1/ε2_at_633_nm": 0.16, "colour_CIELAB": {"L*": 84, "a*": -2, "b*": 5, "C*": 5}, "sunlight_absorbed_by_an_opaque_piece_percent": 36, "daylight_through_a_10_nm_film_percent": 15, "width_of_hyperbolic_range_eV": 0.0, "absorption_of_a_small_sphere_in_water_um2_per_um3": {"400 to 700 nm": 13, "700 to 1350 nm": 3.3}, "mean_interband_ε2_from_800_to_2500_nm": 50}, "structure": {"cell": {"a": 5.071, "c": 5.02}, "sites": [["Ti", "4j", 0.2492, 0, 0], ["Nb", "2f", 0.5, 0.5, 0.25], ["Ir", "2c", 0, 0.5, 0]], "relaxed_in": "r²SCAN", "starting_structure": "a calculated one from the Open Quantum Materials Database"}, "ground_state": {"method": "r²SCAN", "program": "dft", "energy_above_hull_meV_per_atom": 0, "magnetic_order": "antiferromagnetic", "kind_of_order_is_decided_in_this_method": false}, "notes_on_the_results": {"notes": ["The free electrons' plasma energy is 4.05 eV (4.2 across c and 3.7 along c). The plasmon is given for light polarised across c, where the crystal conducts best. That polarisation's ε₁ first rises through zero at 1.01 eV, but with an ε₂ of 41 that is too damped to count as a plasmon. The lowest zero that is sharp, or has little loss, is the plasmon at 13.48 eV.", "Up to 8 eV, the mean ε₂ of the transitions between bands has a local peak of 17 at 4.2 eV. For light polarised across c, the ε₂ of the transitions between bands is already over 1 at 0.3 eV, the lowest energy that is looked at, so no onset is given. A clear window, in which it stays under 1 just above the plasmon, is looked for only where the plasmon lies under 5 eV.", "At 633 nm, depending on the polarisation, it reflects 63% across c and 68% along c, a contrast of 5 points.", "The absorption of a small sphere of it in water has no strong, clear peak between 0.5 and 5 eV, but rises to 48 μm² per μm³ by 5 eV. The sphere's plasmon needs ε₁ near −3.5 and a small ε₂.", "From 3.13 eV to 4.07 eV, ε₁ is negative for one polarisation and positive for another, and that is the widest of several such stretches. But to count as hyperbolic it has to be larger in size than ε₂ in both, and no such range is 0.05 eV wide. Within that stretch it comes nearest at 3.26 eV, where ε is 1.7 + 13i across c and −1.9 + 15i along c.", "The remaining notes are on the crystal's structure and ground state.", "The magnetic order is undecided, since the lowest states are too close to rank with confidence. DFT often gives a metal weak moments that the real one lacks, so this one's may not be real."]}, "run_times": {"this_property": ["r²SCAN single point with independent-particle optics (8 atoms, 686 k-points, 136 bands, k·p interpolation between the k-points, spin-polarised): 69 s on 16 vCPUs (AMD EPYC)."]}}